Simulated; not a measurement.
{"formula": "KYbSiS4", "space_group": "P2_1", "property": "the gap and the moments in a hybrid functional", "method": {"name": "a hybrid functional, starting from the crystal as relaxed in r²SCAN", "program": "dft", "settings": {"hybrid": "r2SCANh"}, "run_in": "r²SCANh", "as_run": ["The DFT code calculated the crystal as relaxed in r²SCAN, with no atom moved and in its magnetic order, in r²SCANh, which has 10% exact exchange at every range, with the rest of exchange and correlation from r²SCAN."], "in_general": "Bands and any moments are made self-consistent in the hybrid from the ground state's magnetic order, with atoms held and without spin–orbit coupling. The less a crystal screens, the more exact exchange it needs. In our tests against 125 nonmagnetic solids' measured gaps, HSE06 was mostly nearer where PBE0 gave under 5 eV, which averaged 0.5 too wide. PBE0 was nearer above. Beyond 6.5 eV both fell short. The DFT code gives the levels and the moments, and our own scripts find the band edges among them."}, "notes": ["The DFT code calculated the crystal as relaxed in r²SCAN, with no atom moved and in its magnetic order, in r²SCANh, which has 10% exact exchange at every range, with the rest of exchange and correlation from r²SCAN."], "structure": {"cell": {"a": 6.398, "b": 6.619, "c": 8.54, "beta": 107.35}, "sites": [["K", "2a", 0.2347, 0, 0.4359], ["Yb", "2a", 0.2658, 0.97, 0.947], ["Si", "2a", 0.2797, 0.5182, 0.1737], ["S", "2a", 0.0735, 0.5758, 0.9329], ["S", "2a", 0.0827, 0.5195, 0.3313], ["S", "2a", 0.4779, 0.2479, 0.7804], ["S", "2a", 0.4717, 0.2515, 0.1973]], "relaxed_in": "r²SCAN", "starting_structure": "a measured one from the Crystallography Open Database"}, "values": {"band_gap_by_r²SCANh_in_eV": 1.15}, "notes_on_the_results": {"notes": ["Band gap (r²SCANh): 1.15 eV, direct. That is in the zone of the magnetic cell, which is twice as large as the crystal's primitive cell and folds its bands. r²SCAN's own gap is 0.26 eV, and direct.", "Moments in r²SCANh: Yb 0.86 (0.71 before) μB, with a net moment of 0.00 μB per formula unit."]}, "run_times": {"this_calculation": ["r²SCANh single point (28 atoms, 12 k-points, spin-polarised): 14 min on 32 vCPUs (AMD EPYC).", "r²SCANh single point with band energies, 2 runs (28 atoms, 12 k-points, spin-polarised): 15 min (bands at 7 k-points) and 17 min (bands at 5 k-points) on 32 vCPUs (AMD EPYC).", "Together these used 25 vCPU-hours."]}}